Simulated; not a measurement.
{"series": "Core levels of the products of the adsorption of HfCp(NMe2)3 on bare silicides and aluminides", "what_changes": "the compound", "about": "These values are gathered from the members' own records, and the series may have further members that aren't given here. A pair of members is compared in the methods that have both. The methods disagree on it if two put it in opposite orders, each by more than any stated margin, and it's otherwise too close to tell if one is within that margin. Signs are counted likewise. A percentage is null where the mean size is within the margin. Agreement between methods doesn't show that they're right.", "quantities": [{"quantity": "Hf 4f7/2 binding energy from the Fermi level, in eV", "methods_and_checks": ["Plane-wave PAW DFT in VASP 6.6.1, as the difference of total energies with and without a core hole, corrected on a surface for the hole's periodic images. Each functional takes the same structure, which r²SCAN+rVV10 in our DFT code relaxed, mostly from a learned potential's proposal. Each element's binding energies are tied to one measured line, so the functionals' agreement on their size shows little, and it's their changes between members that test them. The runs have a frozen core, and on our test molecules r²SCAN's 2p shifts of Al, Si, P and S were on average 6 to 7% larger than all-electron PySCF's, by up to 0.6 eV, and some metals' were off by as large a share or more. A small shift whose initial- and final-state parts nearly cancel can be off by a larger one. A member with unlike atoms of an element gives the sort that its note names. Unless the quantity names an element, that atom can be of another element from one member to the next, as the one that binds comes first. Outside metals each face has its own zero, its vacuum level, so a change of binding energy between faces includes that of their potentials, and spectra wouldn't show it as it stands. Members can differ in their site and coverage, and their own records have the known errors."], "members": [{"member": "bare C54-TiSi₂(001)", "note": "4f7/2 of Hf in C6H18HfN3, bonded to 3 N, and to 2 Si of the surface; its sort is unchecked against measurements", "r²SCAN": 14.85, "RPBE": 14.78, "PBEsol": 14.67}, {"member": "bare RuAl(110)", "note": "4f7/2 of Hf in C11H22HfN3, bonded to 3 N and C, and to Ru and Al of the surface; its sort is unchecked against measurements", "r²SCAN": 15.22, "RPBE": 15.11, "PBEsol": 14.98}], "agreement": {"margin": 0.1, "all methods": {"on_each_member's_sign": {"agree": 2, "disagree": 0}, "on_each_pair's_order": {"agree": 1, "disagree": 0}}, "RPBE against r²SCAN": {"on_each_member's_sign": {"agree": 2, "disagree": 0}, "on_each_pair's_order": {"agree": 1, "disagree": 0}, "mean_difference": -0.09, "mean_absolute_difference_as_percent_of_the_mean_size": 0.6, "mean_absolute_difference_in_changes_between_members_as_percent_of_their_mean_size": 10.8}, "PBEsol against r²SCAN": {"on_each_member's_sign": {"agree": 2, "disagree": 0}, "on_each_pair's_order": {"agree": 1, "disagree": 0}, "mean_difference": -0.21, "mean_absolute_difference_as_percent_of_the_mean_size": 1.4, "mean_absolute_difference_in_changes_between_members_as_percent_of_their_mean_size": 16.2}}}, {"quantity": "shift from free HfCp(NMe2)3's Hf bonded to 3 N and 5 C, in eV", "methods_and_checks": ["Plane-wave PAW DFT in VASP 6.6.1, as the difference of total energies with and without a core hole, corrected on a surface for the hole's periodic images. Each functional takes the same structure, which r²SCAN+rVV10 in our DFT code relaxed, mostly from a learned potential's proposal. Each element's binding energies are tied to one measured line, so the functionals' agreement on their size shows little, and it's their changes between members that test them. The runs have a frozen core, and on our test molecules r²SCAN's 2p shifts of Al, Si, P and S were on average 6 to 7% larger than all-electron PySCF's, by up to 0.6 eV, and some metals' were off by as large a share or more. A small shift whose initial- and final-state parts nearly cancel can be off by a larger one. A member with unlike atoms of an element gives the sort that its note names. Unless the quantity names an element, that atom can be of another element from one member to the next, as the one that binds comes first. Outside metals each face has its own zero, its vacuum level, so a change of binding energy between faces includes that of their potentials, and spectra wouldn't show it as it stands. Members can differ in their site and coverage, and their own records have the known errors."], "members": [{"member": "bare C54-TiSi₂(001)", "note": "4f7/2 of Hf in C6H18HfN3, bonded to 3 N, and to 2 Si of the surface; counted from free HfCp(NMe2)3's Hf bonded to 3 N and 5 C; its sort is unchecked against measurements", "r²SCAN": -1.83, "RPBE": -1.8, "PBEsol": -1.66}, {"member": "bare RuAl(110)", "note": "4f7/2 of Hf in C11H22HfN3, bonded to 3 N and C, and to Ru and Al of the surface; counted from free HfCp(NMe2)3's Hf bonded to 3 N and 5 C; its sort is unchecked against measurements", "r²SCAN": -0.48, "RPBE": -0.54, "PBEsol": -0.39}], "agreement": {"margin": 0.1, "all methods": {"on_each_member's_sign": {"agree": 2, "disagree": 0}, "on_each_pair's_order": {"agree": 1, "disagree": 0}}, "RPBE against r²SCAN": {"on_each_member's_sign": {"agree": 2, "disagree": 0}, "on_each_pair's_order": {"agree": 1, "disagree": 0}, "mean_difference": -0.015, "mean_absolute_difference_as_percent_of_the_mean_size": 3.9, "mean_absolute_difference_in_changes_between_members_as_percent_of_their_mean_size": 6.7}, "PBEsol against r²SCAN": {"on_each_member's_sign": {"agree": 2, "disagree": 0}, "on_each_pair's_order": {"agree": 1, "disagree": 0}, "mean_difference": 0.13, "mean_absolute_difference_as_percent_of_the_mean_size": 11.3, "mean_absolute_difference_in_changes_between_members_as_percent_of_their_mean_size": 5.9}}}, {"quantity": "N 1s binding energy from the Fermi level, in eV", "methods_and_checks": ["Plane-wave PAW DFT in VASP 6.6.1, as the difference of total energies with and without a core hole, corrected on a surface for the hole's periodic images. Each functional takes the same structure, which r²SCAN+rVV10 in our DFT code relaxed, mostly from a learned potential's proposal. Each element's binding energies are tied to one measured line, so the functionals' agreement on their size shows little, and it's their changes between members that test them. The runs have a frozen core, and on our test molecules r²SCAN's 2p shifts of Al, Si, P and S were on average 6 to 7% larger than all-electron PySCF's, by up to 0.6 eV, and some metals' were off by as large a share or more. A small shift whose initial- and final-state parts nearly cancel can be off by a larger one. A member with unlike atoms of an element gives the sort that its note names. Unless the quantity names an element, that atom can be of another element from one member to the next, as the one that binds comes first. Outside metals each face has its own zero, its vacuum level, so a change of binding energy between faces includes that of their potentials, and spectra wouldn't show it as it stands. Members can differ in their site and coverage, and their own records have the known errors."], "members": [{"member": "bare C54-TiSi₂(001)", "note": "1s of N in C6H18HfN3, bonded to 2 C and Hf, and to Ti of the surface; its sort is unchecked against measurements", "r²SCAN": 398.38, "RPBE": 398.39, "PBEsol": 398.53}, {"member": "bare RuAl(110)", "note": "1s of N in C11H22HfN3, bonded to 2 C and Hf, and to Ru of the surface; its sort is unchecked against measurements", "r²SCAN": 398.23, "RPBE": 398.3, "PBEsol": 398.46}], "agreement": {"margin": 0.1, "all methods": {"on_each_member's_sign": {"agree": 2, "disagree": 0}, "on_each_pair's_order": {"agree": 0, "disagree": 0, "too_close_to_tell": 1}}, "RPBE against r²SCAN": {"on_each_member's_sign": {"agree": 2, "disagree": 0}, "on_each_pair's_order": {"agree": 0, "disagree": 0, "too_close_to_tell": 1}, "mean_difference": 0.04, "mean_absolute_difference_as_percent_of_the_mean_size": 0.0, "mean_absolute_difference_in_changes_between_members_as_percent_of_their_mean_size": 40.0}, "PBEsol against r²SCAN": {"on_each_member's_sign": {"agree": 2, "disagree": 0}, "on_each_pair's_order": {"agree": 0, "disagree": 0, "too_close_to_tell": 1}, "mean_difference": 0.19, "mean_absolute_difference_as_percent_of_the_mean_size": 0.0, "mean_absolute_difference_in_changes_between_members_as_percent_of_their_mean_size": 53.3}}}, {"quantity": "shift from free HfCp(NMe2)3's N bonded to 2 C and Hf, in eV", "methods_and_checks": ["Plane-wave PAW DFT in VASP 6.6.1, as the difference of total energies with and without a core hole, corrected on a surface for the hole's periodic images. Each functional takes the same structure, which r²SCAN+rVV10 in our DFT code relaxed, mostly from a learned potential's proposal. Each element's binding energies are tied to one measured line, so the functionals' agreement on their size shows little, and it's their changes between members that test them. The runs have a frozen core, and on our test molecules r²SCAN's 2p shifts of Al, Si, P and S were on average 6 to 7% larger than all-electron PySCF's, by up to 0.6 eV, and some metals' were off by as large a share or more. A small shift whose initial- and final-state parts nearly cancel can be off by a larger one. A member with unlike atoms of an element gives the sort that its note names. Unless the quantity names an element, that atom can be of another element from one member to the next, as the one that binds comes first. Outside metals each face has its own zero, its vacuum level, so a change of binding energy between faces includes that of their potentials, and spectra wouldn't show it as it stands. Members can differ in their site and coverage, and their own records have the known errors."], "members": [{"member": "bare C54-TiSi₂(001)", "note": "1s of N in C6H18HfN3, bonded to 2 C and Hf, and to Ti of the surface; counted from free HfCp(NMe2)3's N bonded to 2 C and Hf (the mean of 3 such atoms, at 402.88 eV in r²SCAN, which lie from 402.71 to 402.98); its sort is unchecked against measurements", "r²SCAN": -0.73, "RPBE": -0.77, "PBEsol": -0.7}, {"member": "bare RuAl(110)", "note": "1s of N in C11H22HfN3, bonded to 2 C and Hf, and to Ru of the surface; counted from free HfCp(NMe2)3's N bonded to 2 C and Hf (the mean of 3 such atoms, at 402.88 eV in r²SCAN, which lie from 402.71 to 402.98); its sort is unchecked against measurements", "r²SCAN": 0.1, "RPBE": 0.06, "PBEsol": 0.18}], "agreement": {"margin": 0.1, "all methods": {"on_each_member's_sign": {"agree": 1, "disagree": 0, "too_close_to_tell": 1}, "on_each_pair's_order": {"agree": 1, "disagree": 0}}, "RPBE against r²SCAN": {"on_each_member's_sign": {"agree": 1, "disagree": 0, "too_close_to_tell": 1}, "on_each_pair's_order": {"agree": 1, "disagree": 0}, "mean_difference": -0.04, "mean_absolute_difference_as_percent_of_the_mean_size": 9.6, "mean_absolute_difference_in_changes_between_members_as_percent_of_their_mean_size": 0.0}, "PBEsol against r²SCAN": {"on_each_member's_sign": {"agree": 1, "disagree": 0, "too_close_to_tell": 1}, "on_each_pair's_order": {"agree": 1, "disagree": 0}, "mean_difference": 0.055, "mean_absolute_difference_as_percent_of_the_mean_size": 13.3, "mean_absolute_difference_in_changes_between_members_as_percent_of_their_mean_size": 6.0}}}, {"quantity": "C 1s binding energy from the Fermi level, in eV", "methods_and_checks": ["Plane-wave PAW DFT in VASP 6.6.1, as the difference of total energies with and without a core hole, corrected on a surface for the hole's periodic images. Each functional takes the same structure, which r²SCAN+rVV10 in our DFT code relaxed, mostly from a learned potential's proposal. Each element's binding energies are tied to one measured line, so the functionals' agreement on their size shows little, and it's their changes between members that test them. The runs have a frozen core, and on our test molecules r²SCAN's 2p shifts of Al, Si, P and S were on average 6 to 7% larger than all-electron PySCF's, by up to 0.6 eV, and some metals' were off by as large a share or more. A small shift whose initial- and final-state parts nearly cancel can be off by a larger one. A member with unlike atoms of an element gives the sort that its note names. Unless the quantity names an element, that atom can be of another element from one member to the next, as the one that binds comes first. Outside metals each face has its own zero, its vacuum level, so a change of binding energy between faces includes that of their potentials, and spectra wouldn't show it as it stands. Members can differ in their site and coverage, and their own records have the known errors."], "members": [{"member": "bare C54-TiSi₂(001)", "note": "1s of C in C5H5, bonded to H and 2 C, and to Ti of the surface; its sort is unchecked against measurements", "r²SCAN": 284.48, "RPBE": 284.44, "PBEsol": 284.52}, {"member": "bare RuAl(110)", "note": "1s of C in C11H22HfN3, bonded to 2 C and Hf, and to Al and Ru of the surface; its sort is unchecked against measurements", "r²SCAN": 283.71, "RPBE": 283.78, "PBEsol": 283.98}], "agreement": {"margin": 0.1, "all methods": {"on_each_member's_sign": {"agree": 2, "disagree": 0}, "on_each_pair's_order": {"agree": 1, "disagree": 0}}, "RPBE against r²SCAN": {"on_each_member's_sign": {"agree": 2, "disagree": 0}, "on_each_pair's_order": {"agree": 1, "disagree": 0}, "mean_difference": 0.015, "mean_absolute_difference_as_percent_of_the_mean_size": 0.0, "mean_absolute_difference_in_changes_between_members_as_percent_of_their_mean_size": 14.3}, "PBEsol against r²SCAN": {"on_each_member's_sign": {"agree": 2, "disagree": 0}, "on_each_pair's_order": {"agree": 1, "disagree": 0}, "mean_difference": 0.155, "mean_absolute_difference_as_percent_of_the_mean_size": 0.1, "mean_absolute_difference_in_changes_between_members_as_percent_of_their_mean_size": 29.9}}}, {"quantity": "shift from free HfCp(NMe2)3's C bonded to H, 2 C and Hf, in eV", "methods_and_checks": ["Plane-wave PAW DFT in VASP 6.6.1, as the difference of total energies with and without a core hole, corrected on a surface for the hole's periodic images. Each functional takes the same structure, which r²SCAN+rVV10 in our DFT code relaxed, mostly from a learned potential's proposal. Each element's binding energies are tied to one measured line, so the functionals' agreement on their size shows little, and it's their changes between members that test them. The runs have a frozen core, and on our test molecules r²SCAN's 2p shifts of Al, Si, P and S were on average 6 to 7% larger than all-electron PySCF's, by up to 0.6 eV, and some metals' were off by as large a share or more. A small shift whose initial- and final-state parts nearly cancel can be off by a larger one. A member with unlike atoms of an element gives the sort that its note names. Unless the quantity names an element, that atom can be of another element from one member to the next, as the one that binds comes first. Outside metals each face has its own zero, its vacuum level, so a change of binding energy between faces includes that of their potentials, and spectra wouldn't show it as it stands. Members can differ in their site and coverage, and their own records have the known errors."], "members": [{"member": "bare C54-TiSi₂(001)", "note": "1s of C in C5H5, bonded to H and 2 C, and to Ti of the surface; counted from free HfCp(NMe2)3's C bonded to H, 2 C and Hf; its sort is unchecked against measurements", "r²SCAN": -1.69, "RPBE": -1.74, "PBEsol": -1.62}, {"member": "bare RuAl(110)", "note": "1s of C in C11H22HfN3, bonded to 2 C and Hf, and to Al and Ru of the surface; counted from free HfCp(NMe2)3's C bonded to H, 2 C and Hf; its sort is unchecked against measurements", "r²SCAN": -1.47, "RPBE": -1.47, "PBEsol": -1.21}], "agreement": {"margin": 0.1, "all methods": {"on_each_member's_sign": {"agree": 2, "disagree": 0}, "on_each_pair's_order": {"agree": 1, "disagree": 0}}, "RPBE against r²SCAN": {"on_each_member's_sign": {"agree": 2, "disagree": 0}, "on_each_pair's_order": {"agree": 1, "disagree": 0}, "mean_difference": -0.025, "mean_absolute_difference_as_percent_of_the_mean_size": 1.6, "mean_absolute_difference_in_changes_between_members_as_percent_of_their_mean_size": 22.7}, "PBEsol against r²SCAN": {"on_each_member's_sign": {"agree": 2, "disagree": 0}, "on_each_pair's_order": {"agree": 1, "disagree": 0}, "mean_difference": 0.165, "mean_absolute_difference_as_percent_of_the_mean_size": 10.4, "mean_absolute_difference_in_changes_between_members_as_percent_of_their_mean_size": 86.4}}}, {"quantity": "shift from free HfCp(NMe2)3's C bonded to 3 H and N, in eV", "methods_and_checks": ["Plane-wave PAW DFT in VASP 6.6.1, as the difference of total energies with and without a core hole, corrected on a surface for the hole's periodic images. Each functional takes the same structure, which r²SCAN+rVV10 in our DFT code relaxed, mostly from a learned potential's proposal. Each element's binding energies are tied to one measured line, so the functionals' agreement on their size shows little, and it's their changes between members that test them. The runs have a frozen core, and on our test molecules r²SCAN's 2p shifts of Al, Si, P and S were on average 6 to 7% larger than all-electron PySCF's, by up to 0.6 eV, and some metals' were off by as large a share or more. A small shift whose initial- and final-state parts nearly cancel can be off by a larger one. A member with unlike atoms of an element gives the sort that its note names. Unless the quantity names an element, that atom can be of another element from one member to the next, as the one that binds comes first. Outside metals each face has its own zero, its vacuum level, so a change of binding energy between faces includes that of their potentials, and spectra wouldn't show it as it stands. Members can differ in their site and coverage, and their own records have the known errors."], "members": [{"member": "bare C54-TiSi₂(001)", "note": "1s of C in C6H18HfN3, bonded to 3 H and N; the mean of 5 at -1.42 and 1 at -0.62 in r²SCAN; counted from free HfCp(NMe2)3's C bonded to 3 H and N; its own record has a doubt; its sort is unchecked against measurements. With a hole in every cell the work function is under 2 eV, so the species probably draws too many electrons.", "r²SCAN": -1.29, "RPBE": -1.37, "PBEsol": -1.29}, {"member": "bare RuAl(110)", "note": "1s of C in C11H22HfN3, bonded to 3 H and N; counted from free HfCp(NMe2)3's C bonded to 3 H and N; its sort is unchecked against measurements", "r²SCAN": -0.79, "RPBE": -0.88, "PBEsol": -0.76}], "agreement": {"margin": 0.1, "all methods": {"on_each_member's_sign": {"agree": 2, "disagree": 0}, "on_each_pair's_order": {"agree": 1, "disagree": 0}}, "RPBE against r²SCAN": {"on_each_member's_sign": {"agree": 2, "disagree": 0}, "on_each_pair's_order": {"agree": 1, "disagree": 0}, "mean_difference": -0.085, "mean_absolute_difference_as_percent_of_the_mean_size": 8.2, "mean_absolute_difference_in_changes_between_members_as_percent_of_their_mean_size": 2.0}, "PBEsol against r²SCAN": {"on_each_member's_sign": {"agree": 2, "disagree": 0}, "on_each_pair's_order": {"agree": 1, "disagree": 0}, "mean_difference": 0.015, "mean_absolute_difference_as_percent_of_the_mean_size": 1.4, "mean_absolute_difference_in_changes_between_members_as_percent_of_their_mean_size": 6.0}}}, {"quantity": "shift from the substrate's own line, of a surface atom that the species has changed, in eV", "methods_and_checks": ["Plane-wave PAW DFT in VASP 6.6.1, as the difference of total energies with and without a core hole, corrected on a surface for the hole's periodic images. Each functional takes the same structure, which r²SCAN+rVV10 in our DFT code relaxed, mostly from a learned potential's proposal. Each element's binding energies are tied to one measured line, so the functionals' agreement on their size shows little, and it's their changes between members that test them. The runs have a frozen core, and on our test molecules r²SCAN's 2p shifts of Al, Si, P and S were on average 6 to 7% larger than all-electron PySCF's, by up to 0.6 eV, and some metals' were off by as large a share or more. A small shift whose initial- and final-state parts nearly cancel can be off by a larger one. A member with unlike atoms of an element gives the sort that its note names. Unless the quantity names an element, that atom can be of another element from one member to the next, as the one that binds comes first. Outside metals each face has its own zero, its vacuum level, so a change of binding energy between faces includes that of their potentials, and spectra wouldn't show it as it stands. Members can differ in their site and coverage, and their own records have the known errors."], "members": [{"member": "bare C54-TiSi₂(001)", "note": "2p3/2 of surface Ti bonded to 7 Si, and to N of the species; its sort is unchecked against measurements", "r²SCAN": 0.71, "RPBE": 0.64, "PBEsol": 0.64}, {"member": "bare RuAl(110)", "note": "3d5/2 of surface Ru bonded to H, 6 Al and 4 Ru, and to C and Hf of the species; its sort is unchecked against measurements", "r²SCAN": 0.73, "RPBE": 0.69, "PBEsol": 0.65}], "agreement": {"margin": 0.1, "all methods": {"on_each_member's_sign": {"agree": 2, "disagree": 0}, "on_each_pair's_order": {"agree": 0, "disagree": 0, "too_close_to_tell": 1}}, "RPBE against r²SCAN": {"on_each_member's_sign": {"agree": 2, "disagree": 0}, "on_each_pair's_order": {"agree": 0, "disagree": 0, "too_close_to_tell": 1}, "mean_difference": -0.055, "mean_absolute_difference_as_percent_of_the_mean_size": 7.6, "mean_absolute_difference_in_changes_between_members_as_percent_of_their_mean_size": null}, "PBEsol against r²SCAN": {"on_each_member's_sign": {"agree": 2, "disagree": 0}, "on_each_pair's_order": {"agree": 0, "disagree": 0, "too_close_to_tell": 1}, "mean_difference": -0.075, "mean_absolute_difference_as_percent_of_the_mean_size": 10.4, "mean_absolute_difference_in_changes_between_members_as_percent_of_their_mean_size": null}}}]}